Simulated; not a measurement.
{"formula": "K2SnI2Br2", "space_group": "C2/m", "property": "band gap", "method": {"name": "HSE06, without phonons or spin–orbit coupling, but for the values that name the coupling", "program": "dft", "known_error": "In our tests on 31 oxides and halides of Zn, Cd, Ga, In, Ge, Sn or Sb, HSE06's gap was nearly always narrower than the measured one, by 0.55 eV on average."}, "notes": ["HSE06's band edges were sought on its k-mesh, at points where the ground state's bands lie at or near their edges, and where its own levels pointed to a narrower gap. So a place that symmetry doesn't fix is usually taken from those bands, and is only rough.", "The change that spin–orbit coupling makes to the gap is from HSE06 made self-consistent with it.", "If this is a halide perovskite, its gap with the coupling is far too narrow: in our tests by 0.5 eV with germanium, and in static cubic cells by 1.1 to 2.1 with tin and 1.5 with lead.", "Coordinates of k are in the reciprocal axes of the conventional cell."], "values": {"band_gap_eV": 2.78, "gap_type": "indirect", "valence_top_at": "near k = (0.94, 0.13, −0.5)", "conduction_bottom_at": "zone-boundary point k = (0, 0, 0.5)", "least_direct_gap_eV": 2.94, "least_direct_gap_at": "zone-boundary point k = (1, 0, −0.5)", "band_gap_with_spin_orbit_eV": 2.68, "least_direct_gap_with_spin_orbit_eV": 2.82}, "structure": {"cell": {"a": 16.431, "b": 4.527, "c": 8.382, "beta": 117.94}, "sites": [["K", "4i", 0.1519, 0, 0.5971], ["Sn", "2a", 0, 0, 0], ["I", "4i", 0.4723, 0, 0.2417], ["Br", "4i", 0.1957, 0, 0.2524]], "relaxed_in": "r²SCAN+rVV10", "starting_structure": "a calculated one from the Alexandria database"}, "ground_state": {"method": "r²SCAN+rVV10", "program": "dft", "energy_above_hull_meV_per_atom": 49, "band_gap_eV": 2.4, "band_gap_with_spin_orbit_eV": 2.31, "magnetic_order": "none"}, "run_times": {"this_property": ["HSE06 single point with band energies, 2 runs (7 atoms): 14 s (16 k-points, bands at 3 k-points) and 22 s (45 k-points, bands at 5 k-points) on 16 vCPUs (Intel Xeon).", "HSE06+SOC single point with band energies (7 atoms, 16 k-points, bands at 3 k-points): 83 s on 16 vCPUs (Intel Xeon).", "Together these used 32 vCPU-minutes."]}}